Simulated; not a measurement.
{"material": "amorphous Ti₆₄B₃₀W₆", "nominal_atomic_percent": {"B": 30.0, "Ti": 64.0, "W": 6.0}, "how_its_cells_were_made": "The learned potential PET-MAD-S 1.6 cooled 6 melts of about 100 atoms (starting temperature 2900 to 3200 K) at 79 to 88 K/ps, with its pressure corrected to DFT's, to 45% of their starting temperature, and then to 300 K in a few ps. VASP, in r²SCAN at one k-point, without spin, then relaxed each glass's atoms and volume at 0 K. So fast a quench leaves more disorder than a real glass has, and the composition may really crystallise or unmix.", "cell": "Number 3 of 6. One cell's values scatter about the glass's.", "atoms_in_the_cell": {"B": 30, "Ti": 64, "W": 6}, "structure": {"method": "A learned potential's quench, relaxed in r²SCAN by VASP.", "cubic_cell_side_angstrom": 11.042, "positions_angstrom": {"B": [[2.99, 10.01, 2.21], [1.58, 10.18, 5.41], [5.88, 2.36, 1.89], [8.95, 7.7, 6.34], [9.95, 0.52, 3.89], [2.44, 6.84, 7.92], [1.95, 2.84, 6.37], [6.28, 1.23, 4.79], [3.67, 10.91, 9.04], [3.39, 1.99, 5.57], [4.64, 3.95, 8.0], [8.38, 4.23, 9.24], [5.53, 9.46, 0.76], [8.07, 1.2, 10.45], [4.59, 0.81, 4.88], [3.77, 4.54, 3.42], [3.2, 0.47, 1.25], [0.39, 1.17, 3.22], [8.2, 4.03, 7.45], [9.93, 3.59, 1.29], [10.73, 4.72, 4.43], [7.49, 10.87, 9.58], [5.42, 8.05, 4.99], [6.93, 3.49, 2.87], [9.87, 9.82, 0.84], [4.75, 9.02, 6.31], [10.07, 0.34, 7.36], [0.72, 6.44, 0.42], [10.34, 6.78, 6.86], [1.6, 8.23, 8.62]], "Ti": [[0.6, 0.99, 5.52], [6.21, 8.89, 9.71], [5.64, 2.14, 6.74], [5.77, 10.81, 7.89], [10.09, 7.66, 1.72], [10.32, 8.74, 8.05], [10.52, 7.19, 4.5], [4.77, 8.25, 2.65], [9.96, 10.94, 9.85], [8.75, 8.38, 10.36], [8.47, 5.26, 2.69], [4.72, 7.17, 0.27], [8.9, 5.42, 5.67], [6.93, 5.91, 10.41], [5.69, 5.75, 4.11], [7.55, 10.5, 0.81], [4.76, 6.16, 8.65], [6.34, 3.31, 9.29], [3.61, 2.67, 1.64], [7.61, 1.31, 3.06], [3.79, 4.23, 5.84], [0.97, 2.55, 1.52], [1.37, 10.45, 8.24], [6.27, 5.09, 6.78], [10.02, 2.59, 10.29], [8.74, 9.81, 3.03], [8.41, 0.85, 5.67], [5.61, 4.77, 1.57], [1.14, 4.25, 10.57], [8.38, 1.78, 8.26], [3.37, 10.89, 6.53], [10.05, 9.69, 5.55], [7.73, 3.06, 0.7], [7.41, 3.29, 5.18], [9.81, 2.9, 3.53], [7.1, 7.65, 1.54], [6.24, 10.11, 4.99], [0.61, 1.99, 8.14], [2.4, 6.4, 4.01], [1.05, 5.38, 6.12], [5.11, 0.08, 2.45], [9.55, 5.47, 10.92], [0.23, 5.2, 2.33], [10.27, 3.04, 6.19], [5.35, 0.83, 10.74], [6.47, 7.84, 7.07], [0.32, 6.48, 8.93], [0.49, 9.75, 3.45], [0.44, 8.68, 10.58], [7.7, 7.68, 4.42], [2.29, 4.54, 8.22], [2.01, 7.93, 1.72], [8.45, 6.39, 8.27], [2.65, 0.76, 3.58], [3.36, 9.21, 4.41], [3.92, 4.15, 10.36], [1.04, 10.76, 1.15], [3.88, 6.85, 6.17], [9.72, 1.01, 1.55], [8.16, 9.91, 7.49], [1.42, 8.15, 6.31], [10.36, 4.42, 8.24], [2.24, 1.28, 10.3], [1.77, 3.34, 4.05]], "W": [[2.56, 6.74, 10.17], [3.48, 2.02, 8.09], [3.76, 8.7, 8.34], [4.99, 2.77, 3.87], [3.45, 9.69, 11.02], [2.81, 5.32, 1.58]]}}, "density": {"method": "The volume that VASP's r²SCAN gave after the learned potential's quench.", "known_error": "Against 31 measured amorphous metals it was 3% high on average, and its root-mean-square error in a change was 9%.", "g_per_cm3": 5.54}, "resistivity": {"method": "Calculated by the Kubo–Greenwood formula, in r²SCAN without spin, by our plane-wave PAW DFT code, at 500 eV on a shifted 3×3×3 mesh. The formula's delta function is broadened to a half-width of 0.1 eV at 1/e of its height. The conductivity is averaged over the axes. The structure is VASP's relaxed one, with no thermal motion, so the temperature enters only by the Fermi function. Spin–orbit coupling, localisation beyond the cell, and a real sample's impurities, voids and surfaces are left out.", "known_error": "It narrowly missed our bar on 93 measured amorphous metals with under 40% of Mn, Fe and Co. It was about 10% low on average, and the root-mean-square error of the logarithm was 26% (32% among films), against 53% for one constant. By a split made afterwards, the 71 that are based on transition metals give 21% against 28%, with 83% of clearly different pairs in the right order, where our bar is 85%. All ten that measure over 300 µΩ cm came out at 0.4 to 0.7 of that. Only one of the 93 held nitrogen, and none was a boride or phosphide of an early transition metal.", "cautions": ["Some of these results are doubtful; see the notes after them."], "at_300_k_microohm_cm": 213.0, "at_other_broadenings_microohm_cm": {"0.05 eV": 219.0, "0.2 eV": 206.0, "0.4 eV": 193.0}, "notes_on_the_results": {"cautions": ["In this cell, the program found no broadening at which the conductivity is level at 300 K.", "The ten checked alloys that were calculated at over 200 µΩ cm came out at 0.5 to 1.4 of their measured values, and mostly too low."]}}, "density_of_states": {"method": "Our sums over the same levels, in r²SCAN without spin, by our plane-wave PAW DFT code, each broadened by exp(−x²/s²) with s = 0.15 eV, and counting both spins.", "known_error": "It wasn't checked against measurements. A measured Sommerfeld coefficient is larger than the bare one, by the electrons' coupling to vibrations and spins.", "at_the_fermi_level_per_ev_and_atom": 0.77}, "run_times": ["r²SCAN ground state and Kubo–Greenwood sums in our DFT code (100 atoms): 168 s on 16 vCPUs (AMD EPYC)."]}